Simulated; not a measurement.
{"formula": "SrSb2F12", "space_group": "P-1", "property": "point defect", "of": {"defect": "Cr on Sb's site"}, "method": {"name": "HSE06 supercell at one k-point, with the atoms held where r²SCAN+rVV10 left them after a search in PBEsol, and corrected for its size", "program": "VASP 6.6.1, with our DFT code for the band gap and the permittivities, and pydefect 0.10.1 for the correction", "known_error": "Twelve levels of V to Ni in five semiconductors, none an oxide or halide, lay 0.2 eV too near the valence band on average and up to 0.75."}, "notes": ["Charges from +1 to −3 were calculated, in a supercell of 60 atoms whose images lie 9.6 Å apart. There, at one mean-value k-point, away from Γ, VASP relaxed 34 defect structures with PBEsol, and then, with r²SCAN+rVV10, the best at each charge that the defect held. A relaxation stops, often at its first step in the second functional, once it is predicted to gain under 4 meV more in the first or 8 meV in the second, and that gain is counted. One that runs out of steps may have up to 50 meV left. The size correction (after Kumagai and Oba) uses a static permittivity of 5.1 to 7.5 by axis.", "Only the nearest neighbours are listed, so longer bonds may be left out.", "The remaining notes are on the crystal's structure and ground state.", "The gap of a halide in r²SCAN+rVV10 is typically 25 to 35% too narrow, by our tests."], "caution": "Some of these results are doubtful; see the notes after them.", "values": {"host_band_gap_eV": 7.24, "stable_charges": [1, 0, -1, -2], "transition_levels": [{"charges": "+1/0", "above_valence_band_eV": 1.15, "below_conduction_band_eV": 6.09}, {"charges": "0/-1", "above_valence_band_eV": 3.4, "below_conduction_band_eV": 3.85}, {"charges": "-1/-2", "above_valence_band_eV": 6.23, "below_conduction_band_eV": 1.01}]}, "structure": {"cell": {"a": 4.785, "b": 4.815, "c": 8.762, "alpha": 100.92, "beta": 91.37, "gamma": 97.77}, "sites": [["Sr", "1a", 0, 0, 0], ["Sb", "2i", 0.4113, 0.3062, 0.7246], ["F", "2i", 0.1704, 0.9541, 0.717], ["F", "2i", 0.1295, 0.4531, 0.8615], ["F", "2i", 0.2404, 0.4049, 0.555], ["F", "2i", 0.3559, 0.3358, 0.2115], ["F", "2i", 0.3041, 0.8594, 0.3832], ["F", "2i", 0.4425, 0.7946, 0.0872]], "relaxed_in": "r²SCAN+rVV10", "starting_structure": "a guess, made by putting other elements into another crystal's structure, and relaxing or resizing it with learned potentials"}, "ground_state": {"method": "r²SCAN+rVV10", "program": "our DFT code", "energy_above_hull_meV_per_atom": 0, "magnetic_order": "none"}, "notes_on_the_results": {"notes": ["VASP then ran HSE06 on five of the defect's structures and on the perfect cell, with the atoms held. Those are the states that were stable in r²SCAN or might become so, with any other spin that lay lowest in PBEsol but that neither of the two could hold, and the hybrid hasn't tested any other charge. The valence-band top is the perfect cell's highest level, moved by r²SCAN's step from its k-point to the true top, and the gap of 7.2 eV is HSE06's by our DFT code. These values leave out spin–orbit coupling, which hardly changes the ground state's gap.", "As the Fermi level rises through the gap, the defect's charge goes from +1 to 0, then −1, then −2. (+1/0) lies 1.15 eV above the valence-band top and 6.09 eV below the conduction-band bottom. (0/−1) lies 3.40 eV above the valence-band top and 3.85 eV below the conduction-band bottom. (−1/−2) lies 6.23 eV above the valence-band top and 1.01 eV below the conduction-band bottom.", "Counting from the valence-band top, the study from r²SCAN+rVV10's energies, in the same gap, has (+1/0) at 2.07 eV; (0/−1) at 4.05 eV; (−1/−2) at 6.62 eV.", "At a charge of +1, it has 6 F at 1.69 to 1.78 Å, where Sb had 6 F at 1.85 to 1.95 Å. At a charge of 0, with one unpaired electron and 93% of the atoms' spin on one Cr, it has 6 F at 1.68 to 1.84 Å, where Sb had 6 F at 1.85 to 1.95 Å. At a charge of −1, with two unpaired electrons and 95% of the atoms' spin on one Cr, it has 6 F at 1.72 to 1.92 Å, where Sb had 6 F at 1.85 to 1.95 Å. At a charge of −2, with three unpaired electrons and 97% of the atoms' spin on one Cr, it has 6 F at 1.82 to 2.03 Å, where Sb had 6 F at 1.85 to 1.95 Å.", "At a charge of +1, HSE06 leaves a force of 1.0 eV/Å, net of any in the perfect cell, on an atom, so that state might gain up to some tenths of an eV by relaxing.", "At a charge of −1 and −3 at least one starting structure didn't settle, or rearranged the whole cell, and is left out. Where Cr has a partly filled d or f shell, its levels are less sure, since its structures and spins come from semilocal functionals, and a hybrid too can misplace such a shell.", "In the study in r²SCAN, the last electron at a charge of −2 is bound hardly more deeply, if at all, than one that traps itself in the perfect crystal, which gains 1.32 eV with its self-interaction avoided. So it may belong or pass to the host, and that charge may not be stable. HSE06 often makes so wide a gap too narrow, by a few tenths of an eV or, in the widest, by over 2 eV, so levels may lie further from one edge or both than is given, and one just inside the true gap may be missed.", "The remaining notes are on the crystal's structure and ground state.", "The crystal's relaxation moved far from the starting structure."]}, "run_times": {"this_property": ["Our DFT code, r²SCAN single point (15 atoms, 48 k-points): 12 s on 4 vCPUs (AMD EPYC).", "Our DFT code, r²SCAN single point (15 atoms, 216 k-points): 10 s on 16 vCPUs (AMD EPYC).", "Our DFT code, r²SCAN single point with band energies (15 atoms, 48 k-points, bands at 175 k-points): 14 s on 16 vCPUs (AMD EPYC).", "Our DFT code, r²SCAN single point with band energies (15 atoms, 48 k-points, bands at 15 k-points): 13 s on 4 vCPUs (AMD EPYC).", "Our DFT code, HSE06 single point with band energies (15 atoms, 32 k-points, bands at 3 k-points): 63 s on 16 vCPUs (AMD EPYC).", "Our DFT code, r²SCAN single point with band energies (15 atoms, 96 k-points, bands at 4 k-points): 14 s on 4 vCPUs (AMD EPYC).", "Our DFT code, r²SCAN DFPT Γ-point phonons, permittivity and Born charges with their ground state (15 atoms, 48 k-points, further k-points of its own for the field's response): 33 s on 16 vCPUs (Intel Xeon).", "pydefect, finite-size charge corrections, 28 runs: 2 to 3 s each on 4 vCPUs, summing to 58 s.", "Its runs, timed or not, include those on the perfect crystal, and the semilocal search for the defect's structures."]}}